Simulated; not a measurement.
{"formula": "CaYCuSe2S", "space_group": "Cmcm", "property": "relaxed structure and formation energy", "method": {"name": "r²SCAN", "program": "dft", "known_error": "On compounds other than oxides and halides in our tests, it missed measured formation enthalpies by 0.06 eV per atom and volumes by 1.6% on average. Its competing phases and elements may have used any of our builds. Put on one zero, their energies agreed within 0.13 meV per atom in nine of ten, but about one magnetic run in fifty ended in another state."}, "notes": ["The hull is built from a list of measured and predicted phases of these elements, in the same method. Most of those were relaxed by a learned potential and then loosely by DFT, which in a few left the potential's cell as it was.", "In our tests the cohesive energies of 22 transition metals missed by 0.4 eV per atom on average, and a compound carries its elements' errors in proportion.", "Our list of phases has no other structure of this formula, so none was compared.", "r²SCAN puts Cu's and Ag's filled d levels too high, so such a compound's gap is typically 0.6 to 1.1 eV too narrow, and can close."], "caution": "Some of these results are doubtful; see the notes after them.", "structure": {"cell": {"a": 3.955, "b": 12.994, "c": 10.314}, "sites": [["Ca", "4c", 0, 0.2578, 0.25], ["Y", "4a", 0, 0, 0], ["Cu", "4c", 0, 0.5211, 0.25], ["Se", "8f", 0, 0.3546, 0.5721], ["S", "4c", 0, 0.92, 0.25]], "relaxed_in": "r²SCAN", "before_relaxation": {"source": "a calculated one from the Open Quantum Materials Database", "space_group": "Cmcm", "cell": {"a": 3.941, "b": 13.108, "c": 10.263}, "sites": [["Ca", "4c", 0, 0.2601, 0.25], ["Y", "4a", 0, 0, 0], ["Cu", "4c", 0, 0.5225, 0.25], ["Se", "8f", 0, 0.353, 0.5706], ["S", "4c", 0, 0.9196, 0.25]]}}, "values": {"formation_energy_eV_per_atom": -1.791, "energy_above_hull_meV_per_atom": 1, "cohesive_energy_eV_per_atom": 4.81, "band_gap_eV": 1.33, "gap_is_direct": false, "least_direct_gap_eV": 1.65, "density_g_per_cm3": 4.79, "volume_Å3_per_atom": 22.08, "magnetic_order": "none", "dimensions_of_bonding": 3, "is_polar": false, "nearest_neighbours_Å": {"Cu–S": 2.37, "Cu–Se": 2.44, "Y–S": 2.78, "Ca–S": 2.89}, "neighbours": {"Ca": "2 S at 2.89 Å, 6 Se (4 at 3.07 and 2 at 3.55 Å) and 1 Cu at 3.42 Å", "Y": "2 S at 2.78 Å, 4 Se at 2.83 Å and 4 Cu at 3.26 Å [YS₂Se₄ octahedron]", "Cu": "2 S at 2.37 Å, 2 Se at 2.44 Å and 4 Y at 3.26 Å [CuS₂Se₂ tetrahedron, angles 97 to 113°]", "Se": "1 Cu at 2.44 Å, 2 Y at 2.83 Å and 3 Ca (2 at 3.07 and 1 at 3.55 Å)", "S": "2 Cu at 2.37 Å (113° apart), 2 Y at 2.78 Å and 2 Ca at 2.89 Å"}, "shortest_distances_of_other_pairs_Å": {"Ca–Ca": 3.95, "Y–Y": 3.95, "Cu–Cu": 3.95}, "lowest_mixture_of_other_formulas": [{"formula": "CaYCuSe3", "space_group": "Pnma", "share_of_atoms": 0.667, "formation_energy_eV_per_atom": -1.738, "structure_is_from": "OQMD"}, {"formula": "CaYCuS3", "space_group": "Pnma", "share_of_atoms": 0.333, "formation_energy_eV_per_atom": -1.901, "structure_is_from": "OQMD"}], "energy_above_that_mixture_meV_per_atom": 1}, "notes_on_the_results": {"notes": ["A learned potential took the relaxation's first steps, and DFT finished it. Its relaxation looked for no distortion of lower symmetry, except any that an order of spins or orbitals brings. A separate calculation of its harmonic phonons, in the same method, gave an imaginary mode. That may mean that the crystal would distort at 0 K. These values are for the structure as given.", "Through its 6 Se and 2 S, Ca shares faces with 2 Ca, edges with 4 Ca, 6 Y and 3 Cu, and corners with 4 Y and 4 Cu. Through its 4 Se and 2 S, Y shares edges with 6 Ca, 2 Y and 4 Cu, and corners with 4 Ca and 2 Y (Y–S–Y 136°). Through its 2 Se and 2 S, Cu shares edges with 3 Ca and 4 Y, and corners with 4 Ca and 2 Cu (Cu–S–Cu 113°).", "The formation energy is relative to fcc Ca, hcp Y (ferromagnetic in r²SCAN, unlike the real metal; the moments lower that metal by about 40 meV per Y atom), fcc Cu, trigonal Se and orthorhombic S₈.", "No moments survive from a start with parallel spins.", "The band gap is indirect, from Γ to the zone-boundary point k = (0, 1, 0). The least direct gap lies at the zone-boundary point k = (0, 1, 0). Here k is in the reciprocal axes of the conventional cell."]}, "run_times": {"relaxation_and_ground_state": ["The learned potential PET-MAD, first guess at the structure, which DFT may not use (12 atoms): 9 s on 4 vCPUs (AMD EPYC).", "r²SCAN single point, 2 runs (12 atoms): 23 s (180 k-points) and 25 s (48 k-points, spin-polarised) on 4 vCPUs (AMD EPYC).", "r²SCAN relaxation (12 atoms, 48 k-points, 5 steps): 23 s on 4 vCPUs (AMD EPYC).", "r²SCAN single point with band energies, 2 runs (12 atoms, 48 k-points): 11 s (bands at 8 k-points) and 19 s (bands at 50 k-points) on 4 vCPUs (AMD EPYC).", "Together these used 7.3 vCPU-minutes."]}}